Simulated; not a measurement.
{"formula": "CaInF5", "space_group": "C2/c", "property": "point defect", "of": {"defect": "Zr on In's site"}, "method": {"name": "HSE06 supercell at one k-point, with the atoms held where r²SCAN left them after a search in PBEsol, and corrected for its size", "program": "VASP 6.6.1, with our DFT code for the band gap and the permittivities, and pydefect 0.10.1 for the correction"}, "notes": ["Charges from +1 to −1 were calculated, in a supercell of 70 atoms whose images lie 10.4 Å apart. There, at one mean-value k-point, away from Γ, VASP relaxed 13 defect structures with PBEsol, and then, with r²SCAN, the best at each charge that the defect held. A relaxation stops, often at its first step in the second functional, once it is predicted to gain under 4 meV more in the first or 8 meV in the second, and that gain is counted. One that runs out of steps may have up to 50 meV left. The size correction (after Kumagai and Oba) uses a static permittivity of 4.7 to 9.2 by axis.", "Where Zr has a partly filled d or f shell, its levels are less sure, since its structures and spins come from semilocal functionals, and a hybrid too can misplace such a shell.", "Only the nearest neighbours are listed, so longer bonds may be left out.", "The remaining notes are on the crystal's structure and ground state.", "The gap of a halide in r²SCAN is typically 25 to 35% too narrow, by our tests."], "caution": "Some of these results are doubtful; see the notes after them.", "values": {"host_band_gap_eV": 7.37, "stable_charges": null, "transition_levels": [{"charges": "+1/-1", "above_valence_band_eV": null, "below_conduction_band_eV": null}]}, "structure": {"cell": {"a": 9.325, "b": 6.735, "c": 7.945, "beta": 115.2}, "sites": [["Ca", "4e", 0, 0.4613, 0.25], ["In", "4a", 0, 0, 0], ["F", "4e", 0, 0.1044, 0.25], ["F", "8f", 0.0122, 0.3052, 0.9661], ["F", "8f", 0.2397, 0.025, 0.6255]], "relaxed_in": "r²SCAN", "starting_structure": "a calculated one, made by putting other elements into a structure from the Materials Project or the Crystallography Open Database and relaxing it with the learned potential PET-OMat"}, "ground_state": {"method": "r²SCAN", "program": "our DFT code", "energy_above_hull_meV_per_atom": 32, "magnetic_order": "none"}, "notes_on_the_results": {"notes": ["VASP then ran HSE06 on three of the defect's structures and on the perfect cell, with the atoms held. Those are the states that were stable in r²SCAN or might become so, with any other spin that lay lowest in PBEsol but that neither of the two could hold, and the hybrid hasn't tested any other charge. The valence-band top is the perfect cell's highest level, moved by r²SCAN's step from its k-point to the true top, and the gap of 7.4 eV is HSE06's by our DFT code.", "The study in r²SCAN has these doubts. At a charge of −1, but for the move of the conduction-band bottom to HSE06's, electrons are bound hardly more deeply than in the perfect crystal, if at all, and may lie on the host. So that charge isn't counted. Whether a charge more negative than +1 is stable isn't known, since that turns on an energy that this method can't give. The hybrid ran only on its structures, so a level beside a charge of −1 isn't settled here either.", "As the Fermi level rises through the gap, the defect's charge seems to go from +1 to −1. (+1/−1) isn't settled, and came out 6.20 eV above the valence-band top and 1.17 eV below the conduction-band bottom. It takes more than one electron at once (negative U), and there the charge 0 lies 0.48 eV higher.", "Counting from the valence-band top, the study from r²SCAN's energies, in the same gap, has (+1/−1) at 6.07 eV. Not all of that study's levels are settled.", "At a charge of +1, it has 6 F at 2.00 to 2.05 Å, where In had 6 F at 2.03 to 2.11 Å. At a charge of −1, it has 6 F at 2.02 to 2.17 Å, where In had 6 F at 2.03 to 2.11 Å, and 2 F atoms have moved 1.6 to 1.9 Å off their sites.", "HSE06 often makes so wide a gap too narrow, by a few tenths of an eV or, in the widest, by over 2 eV, so levels may lie further from one edge or both than is given, and one just inside the true gap may be missed.", "Another form of this crystal is 1 meV per atom lower, so this one may be unstable to a distortion that this supercell can't hold."], "on_the_method": {"known_error": "Twenty donors' levels were 0.13 eV from measured ones on average, but the eight deeper than 0.1 eV were 0.3 off and the worst 1.2."}}, "run_times": {"this_property": ["Our DFT code, r²SCAN single point (14 atoms, 48 k-points): 11 s on 4 vCPUs (Intel Xeon).", "Our DFT code, HSE06 single point with band energies (14 atoms, 30 k-points, bands at 2 k-points): 34 s on 16 vCPUs (AMD EPYC).", "Our DFT code, r²SCAN single point with band energies (14 atoms, 98 k-points, bands at 4 k-points): 17 s on 4 vCPUs (Intel Xeon).", "Our DFT code, r²SCAN DFPT Γ-point phonons, permittivity and Born charges with their ground state (14 atoms, 48 k-points, further k-points of its own for the field's response): 26 s on 16 vCPUs (AMD EPYC).", "pydefect, finite-size charge corrections, 14 runs: 2 to 4 s each on 4 vCPUs (Intel Xeon), summing to 30 s.", "Its runs, timed or not, include those on the perfect crystal, and the semilocal search for the defect's structures."]}}